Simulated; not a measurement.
{"formula": "NaTi2I6", "space_group": "C2", "property": "magnetic ground state among collinear orders", "method": {"name": "r²SCAN+U+rVV10 (U = 1.4 eV on Ti)", "program": "dft", "known_error": "On oxides and halides with a U in our tests, it told rightly whether a magnet has a net moment or is an antiferromagnet in 158 of 184, missed measured ordered moments by 0.3 μB on average, and gave an order to 10 of 11 that really have none. Its competing phases and elements may have used any of our builds. Put on one zero, their energies agreed within 0.13 meV per atom in nine of ten, but about one magnetic run in fifty ended in another state."}, "notes": ["The moments are spins alone, and a site's is that within a sphere whose radius is about 0.4 of its atom's shortest bond.", "A label such as Ti1 counts that element's sites, in the structure's order.", "The values with spin–orbit coupling rest on a further run, with no atom moved and the spins started along c. All the others leave it out.", "The crystal's structure is within 0.1 Å of space group P312.", "In our tests on five chlorides and bromides, the gap in r²SCAN with a U was up to 1.5 eV too narrow.", "With a U, an order of the d orbitals can distort a crystal far more than it really does."], "caution": "Some of these results are doubtful; see the notes after them.", "structure": {"cell": {"a": 7.307, "b": 12.577, "c": 6.946, "beta": 90.35}, "sites": [["Na", "2a", 0, 0, 0], ["Ti", "2b", 0, 0.3359, 0.5], ["Ti", "2b", 0, 0.6639, 0.5], ["I", "4c", 0.1429, 0.4959, 0.7432], ["I", "4c", 0.1713, 0.1789, 0.7345], ["I", "4c", 0.1809, 0.8271, 0.7328]], "relaxed_in": "r²SCAN+U+rVV10 (U = 1.4 eV on Ti)", "starting_structure": "a calculated one from the Alexandria database"}, "values": {"magnetic_order": "ferromagnetic", "kind_of_order_is_decided_in_this_method": false, "net_moment_μB_per_formula_unit": 3.0, "magnetisation_T": 0.11, "site_moments_μB": {"Ti1": 1.04, "Ti2": 1.64}, "with_spin_orbit": {"sizes_of_spin_moments_μB": {"Ti": {"from": 1.04, "to": 1.64}}, "net_spin_moment_μB_per_formula_unit": 3.01}, "without_it_on_the_same_k_points": {"sizes_of_spin_moments_μB": {"Ti": {"from": 1.04, "to": 1.64}}, "net_spin_moment_μB_per_formula_unit": 3.0}, "list_of_orders": [{"order": "parallel spins", "energy_meV_per_magnetic_atom": 0}, {"order": "spins opposed in none of the Ti1–Ti2 pairs at 4.13 Å, none at 4.25 Å and all of the Ti1–Ti1 pairs at 6.95 Å", "energy_meV_per_magnetic_atom": 0.5}, {"order": "spins opposed in none of the Ti1–Ti2 pairs at 4.13 Å, half at 4.25 Å and none of the Ti1–Ti1 pairs at 6.95 Å", "energy_meV_per_magnetic_atom": 3.5}, {"order": "spins opposed in all of the Ti1–Ti2 pairs at 4.13 Å, none at 4.25 Å and none of the Ti1–Ti1 pairs at 6.95 Å", "energy_meV_per_magnetic_atom": 11.0}]}, "ground_state": {"method": "r²SCAN+U+rVV10", "program": "dft", "energy_above_hull_meV_per_atom": 33}, "notes_on_the_results": {"notes": ["By their coarse meshes of k-points, the list's energies can be several meV off.", "The crystal's relaxation began in space group P-31m with 9 atoms in the primitive cell, and didn't keep that symmetry.", "The magnetic order is undecided, since the lowest states are too close to rank with confidence. One of them has opposed spins and no net moment, and the values are for another.", "This is the lowest state found from 13 collinear starts. The list's distances and energies, per Ti, are from rougher runs with fewer k-points, on the structure relaxed from parallel spins. With the full k-points, and relaxed only where that promised a gain, the best other state lies 0.5 meV per Ti higher. In the rougher runs, an opposed order at +3.6 meV per Ti has a gap in r²SCAN+U+rVV10 that is 0.23 eV wider than parallel spins'. The list leaves out further states, from +3.6 up.", "The electrons with a U may settle in several states, and this is the lowest that a search found in this cell. The orbitals with a U have less symmetry than the starting structure, and the atoms were free to follow. A run that starts from free atoms' orbitals, with high parallel spins, ends instead in a metal. That lies 23 meV per atom above the lowest state that a search of the orbitals finds, with both on a starting guess that a learned potential had relaxed and DFT hadn't."]}}